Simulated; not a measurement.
{"formula": "BaSrAg2Te2F2", "space_group": "P4mm", "property": "point defect", "of": {"defect": "Sr vacancy"}, "method": {"name": "r²SCAN supercell at one k-point, searched from several starting structures in PBEsol, corrected for its size, and set against HSE06's band edges", "program": "VASP 6.6.1, with our DFT code for the band edges and the permittivity, and pydefect 0.10.1 for the correction"}, "notes": ["Charges from +2 to −2 were calculated, in a supercell of 48 atoms whose images lie 9.9 Å apart. There, at one mean-value k-point, away from Γ, VASP relaxed 13 defect structures with PBEsol, and then, with r²SCAN, the best at each charge that the defect held. A relaxation stops, often at its first step in the second functional, once it is predicted to gain under 4 meV more in the first or 8 meV in the second, and that gain is counted. One that runs out of steps may have up to 50 meV left. The size correction (after Kumagai and Oba) uses a static permittivity of 13.2 to 13.9 by axis.", "At a charge of 0 or above, the vacancy's holes can bond the anions around it in many ways. So further starting structures brought those anions together, or moved one towards the empty site. The most promising new structures, if any, were also relaxed in r²SCAN, and count where it finds them clearly lower. A still lower one isn't ruled out.", "The remaining notes are on the crystal's structure and ground state.", "r²SCAN puts Cu's and Ag's filled d levels too high, so such a compound's gap is typically 0.6 to 1.1 eV too narrow, and can close.", "With spin–orbit coupling a gap in r²SCAN is usually too narrow, so it needn't be nearer the real one than the gap without."], "caution": "Some of these results are doubtful; see the notes after them.", "structure": {"cell": {"a": 4.439, "c": 9.715}, "sites": [["Ag", "2c", 0.5, 0, 0], ["Ba", "1a", 0, 0, 0.3634], ["Sr", "1b", 0.5, 0.5, 0.6436], ["Te", "1a", 0, 0, 0.8091], ["Te", "1b", 0.5, 0.5, 0.1925], ["F", "2c", 0.5, 0, 0.5159]], "relaxed_in": "r²SCAN", "starting_structure": "a calculated one from the Open Quantum Materials Database"}, "values": {"host_band_gap_eV": 2.29, "stable_charges": [-1, -2], "further_charges_may_be_stable": true, "transition_levels": [{"charges": "-1/-2", "above_valence_band_eV": null, "below_conduction_band_eV": null}], "formation_energy_with_fermi_level_at_valence_band_top_eV": {"-1": null, "-2": 2.15}, "formation_energy_with_fermi_level_in_mid_gap_eV": -0.14, "growth_for_these_energies": {"favours_the_defect": "most", "chemical_potentials_from_elements_at_0_K_eV": {"Sr": -4.21}, "in_equilibrium_with": ["the phases into which the crystal would decompose, in its place", "elemental Te", "solid SrAgTeF from the Materials Project", "solid Ag₂Te from our own calculations", "solid SrF₂ from the Materials Project"]}, "opposite_growth": {"chemical_potentials_from_elements_at_0_K_eV": {"Sr": -3.64}, "in_equilibrium_with": ["the phases into which the crystal would decompose, in its place", "elemental Ag", "solid SrAgTeF from the Materials Project", "solid SrF₂ from the Materials Project", "solid SrTe from the Materials Project"], "adds_to_formation_energy_eV": 0.57}}, "ground_state": {"method": "r²SCAN", "program": "our DFT code", "energy_above_hull_meV_per_atom": 7, "magnetic_order": "none"}, "notes_on_the_results": {"notes": ["Aligned by the mean electrostatic potential, HSE06's valence-band top lies 0.32 eV below r²SCAN's, and its conduction-band bottom 0.07 eV above r²SCAN's, whose gap is 1.90 eV with the supercell's settings. These values leave out spin–orbit coupling, which narrows the ground state's gap by 0.20 eV. Unless it is said below, a deep level stays put while those edges move, so its depth changes by that edge's shift.", "The level (−1/−2) isn't settled: at a charge of −1, no state was found that holds its hole, but with a calculated band mass of 0.88 free-electron masses that would be bound too tightly for a hydrogen-like model. It isn't known whether the defect can turn positive.", "At a charge of −2, its 4 nearest F (at first 2.54 Å away) move about 0.4 Å outwards.", "These energies put the crystal 7 meV per atom above its competing phases of other formulas, which is within the functional's error, so it is taken as level with them, which narrows the chemical potentials' range or fixes them.", "These further numbers aren't settled. With a calculated band mass of 0.88 free-electron masses, a hydrogen-like model would bind the hole at a charge of −1 by roughly 0.27 eV, though it doesn't hold for so tight an orbit.", "Whether a charge more positive than −1 is stable isn't known, since that turns on an energy that this method can't give.", "These numbers aren't settled, and are only for information. With the Fermi level at the valence-band top, the formation energy came out at 1.83 eV or less at a charge of 0 and 1.90 eV or less at −1. A bound isn't a run's energy, but that of the next charge with a weakly bound carrier added.", "F₂ is taken as no richer than at 1000 K and 1 bar, and all else is at 0 K. With the Fermi level less than 1.21 eV below the conduction-band bottom its energy is below zero, so it would form until it had pushed the Fermi level back."], "on_the_method": {"known_error": "This sort of defect wasn't checked systematically, but donors' levels deeper than 0.1 eV were 0.4 eV from measured ones on average, and anion vacancies' 0.6 eV; formation energies were 0.5 eV off for Schottky and Frenkel pairs, nearly all in halides, and a like calculation of neutral oxygen vacancies was 0.8 eV off."}}, "run_times": {"this_property": ["Our DFT code, r²SCAN single point (8 atoms, 75 k-points): 8 s on 4 vCPUs (AMD EPYC).", "Our DFT code, HSE06 single point with band energies (8 atoms, 75 k-points, bands at 1 k-point): 39 s on 16 vCPUs (AMD EPYC).", "Our DFT code, r²SCAN single point with band energies (8 atoms, 147 k-points, bands at 4 k-points): 11 s on 4 vCPUs (AMD EPYC).", "Our DFT code, r²SCAN DFPT Γ-point phonons, permittivity and Born charges with their ground state (8 atoms, 72 k-points, 200-point k-mesh for the density and further k-points of its own for the field's response): 34 s on 16 vCPUs (AMD EPYC).", "pydefect, finite-size charge corrections, 6 runs: 2 s each on 4 vCPUs, summing to 12 s.", "Its runs, timed or not, include those on the perfect crystal, and any on an element, but not those behind its hull of competing phases."]}}